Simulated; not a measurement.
{"formula": "K4MnBr6", "space_group": "R-3c", "property": "refractive index and optical absorption", "method": {"name": "r²SCAN+U+rVV10 by independent particles, moved to HSE06's gap, without excitons, local fields, phonons or spin–orbit coupling", "program": "dft", "known_error": "We have no test on magnets, and in our tests on 54 other crystals with direct gaps over 1.2 eV, it missed the refractive index measured below the gap by 3% on average."}, "notes": ["In a magnet one shift for all transitions is crude, and those within an ion's own shell, which colour many such crystals, are missing.", "The onsets share the error of HSE06's gap. We have no test on such salts of divalent manganese, and in our tests on ten ionic halides without moments, to which it gave 4 to 6 eV, HSE06 was 1.1 to 2.6 eV narrower than the measured band gap.", "Coordinates of k are in the reciprocal axes of the conventional cell.", "The remaining notes are on the crystal's structure and ground state.", "In our tests on five chlorides and bromides, the gap in r²SCAN with a U was up to 1.5 eV too narrow.", "r²SCAN+U+rVV10 can choose the wrong magnetic order, or give one to a crystal that really has none."], "caution": "The crystal's structure or ground state is in some doubt; see the notes after the results.", "values": {"refractive_index_at_long_wavelengths": 1.71, "electronic_permittivity": 2.94, "refractive_index_at_589_nm": 1.74, "birefringence_at_long_wavelengths": 0.003, "birefringence_at_589_nm": 0.003, "abbe_number": 35, "onset_of_direct_absorption_at_1_per_μm_eV": 5.17, "onset_above_band_gap_eV": 0.4, "onset_of_direct_absorption_at_10_per_μm_eV": 5.75, "direct_absorption_at_589_nm_per_μm": 0, "efficiency_of_an_ideal_solar_cell_0.5_μm_thick_by_direct_absorption_percent": 0.0}, "structure": {"cell": {"a": 12.509, "c": 15.452}, "sites": [["K", "6a", 0, 0, 0.25], ["K", "18e", 0.3793, 0, 0.25], ["Mn", "6b", 0, 0, 0], ["Br", "36f", 0.0327, 0.1916, 0.3985]], "relaxed_in": "r²SCAN+U+rVV10 (U = 1.7 eV on Mn)", "starting_structure": "a calculated one from the Materials Project"}, "ground_state": {"method": "r²SCAN+U+rVV10", "program": "dft", "energy_above_hull_meV_per_atom": 0, "magnetic_order": "antiferromagnetic", "kind_of_order_is_decided_in_this_method": false}, "notes_on_the_results": {"notes": ["Every transition is moved up by 0.71 eV, which makes the least direct gap 5.07 eV, as in HSE06. The band gap in HSE06 is 4.77 eV, and without phonons nothing is absorbed between the two.", "The transition across r²SCAN+U+rVV10's least direct gap, at the zone-boundary point k = (0, 0, 1.5), is weak: its Kane energy 2|p|²/m is 0.07 eV, as a mean over polarisations (0.10 across c and 0.00 along c). That is summed over the 2 transitions within about 0.03 eV of the lowest. The first transition at that point whose mean Kane energy is 1 eV or more lies 1.79 eV higher.", "Some polarisation reaches 1 per μm at 5.16 eV, and at 5.59 eV all of them do, a spread of 0.43 eV. By axis, it is first reached at 5.16 eV across c and 5.59 eV along c. In between, the strongest absorption falls back to 0.77 per μm, at 5.48 eV.", "Up to 12 eV, the mean ε₂, smoothed, has peaks of 2.0 at 6.5 eV, 4.0 at 8.0 eV and 3.9 at 9.1 eV.", "The remaining notes are on the crystal's structure and ground state.", "The magnetic order is undecided, since the lowest states are too close to rank with confidence. The spins lie 7.7 Å or more apart and hardly couple, so they would be paramagnetic at all but the lowest temperatures.", "The gap depends on the order: in r²SCAN+U+rVV10 and on the same k-points, another state, with a net moment of 5.0 μB per formula unit, has a gap that is 0.19 eV narrower."]}, "run_times": {"this_property": ["HSE06 single point with band energies (22 atoms, 3×3×3 k-mesh, bands at 4 k-points, spin-polarised): 74 s on 32 vCPUs (AMD EPYC).", "r²SCAN+U+rVV10 single point with independent-particle optics, 2 runs (22 atoms, 54 k-points, spin-polarised): 48 s (1 k-point for the optics, 68 empty bands) and 43 min (131 empty bands) on 16 vCPUs (AMD EPYC).", "Together these used 12 vCPU-hours."]}}